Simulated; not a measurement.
{"formula": "BaYIO6", "space_group": "P312", "property": "refractive index and optical absorption", "method": {"name": "r²SCAN by independent particles, moved to HSE06's gap, without excitons, local fields, phonons or spin–orbit coupling", "program": "dft", "known_error": "In our tests on 54 crystals with direct gaps over 1.2 eV, it missed the refractive index measured below the gap by 3% on average, while Abbe numbers were about a quarter too high, and absorption near the edge was often only half the measured."}, "notes": ["If p, d or f levels of I form a band edge, spin–orbit coupling mixes them, which can brighten a weak or forbidden transition, though not one that parity forbids.", "The remaining notes are on the crystal's structure and ground state.", "The gap in r²SCAN is typically 20 to 30% too narrow, by our tests."], "values": {"refractive_index_at_long_wavelengths": 1.77, "electronic_permittivity": 3.13, "refractive_index_at_589_nm": 1.79, "refractive_index_at_589_nm_by_polarisation": {"across c": 1.81, "along c": 1.76}, "birefringence_at_long_wavelengths": 0.052, "birefringence_at_589_nm": 0.055, "abbe_number": 43, "onset_of_direct_absorption_at_1_per_μm_eV": 5.02, "onset_above_band_gap_eV": 0.84, "onset_of_direct_absorption_at_10_per_μm_eV": 5.4, "direct_absorption_at_589_nm_per_μm": 0, "efficiency_of_an_ideal_solar_cell_0.5_μm_thick_by_direct_absorption_percent": 0.0}, "structure": {"cell": {"a": 5.628, "c": 5.533}, "sites": [["Ba", "1a", 0, 0, 0], ["Y", "1d", "1/3", "2/3", 0.5], ["I", "1f", "2/3", "1/3", 0.5], ["O", "6l", 0.4017, 0.0488, 0.6952]], "relaxed_in": "r²SCAN", "starting_structure": "a calculated one from the Alexandria database"}, "ground_state": {"method": "r²SCAN", "program": "dft", "energy_above_hull_meV_per_atom": 28, "magnetic_order": "none"}, "notes_on_the_results": {"notes": ["Every transition is moved up by 1.14 eV, which makes the least direct gap 4.17 eV, as in HSE06. That is also its band gap.", "The transition across r²SCAN's least direct gap, at Γ, is weak: its Kane energy 2|p|²/m is 0.02 eV, as a mean over polarisations (0.00 across c and 0.05 along c). The first transition at that point whose mean Kane energy is 1 eV or more lies 1.23 eV higher.", "Direct absorption that is under 1 per μm, but can still matter in a thick piece, begins at the least direct gap of 4.17 eV.", "The polarisations' onsets lie close together: their spread, from where one reaches 1 per μm to where all do, is 0.01 eV.", "Up to 11 eV, the mean ε₂, smoothed by 0.1 eV, has peaks of 1.5 at 6.0 eV and 8.1 at 10.6 eV.", "The onsets share the error of HSE06's gap. In our tests on crystals other than halides to which it gave 4 to 6 eV, HSE06 missed 14 measured band gaps by 0.4 eV on average, nearly always too narrow, and 28 edges of absorption by as much, either way."]}, "run_times": {"this_property": ["HSE06 single point (9 atoms, 4×4×4 k-mesh): 13 s on 16 vCPUs (Intel Xeon).", "r²SCAN single point with independent-particle optics (9 atoms, 5×5×5 k-mesh, 79 bands, k·p interpolation between the k-points): 49 s on 4 vCPUs (Intel Xeon).", "r²SCAN single point with independent-particle optics (9 atoms, 5×5×5 k-mesh, 1 k-point for the optics, 26 empty bands): 18 s on 4 vCPUs (Intel Xeon).", "Together these used 7.9 vCPU-minutes."]}}